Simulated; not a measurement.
{"formula": "SrNb4O6", "space_group": "P4/mmm", "property": "electric field gradients and quadrupole couplings", "method": {"name": "r²SCAN", "program": "dft", "known_error": "In our tests on 74 crystals, 83 quadrupole couplings of various elements lay typically 10% from the measured ones, and within 25% four times in five, though small ones can be far off."}, "notes": ["The gradients are for atoms at rest. Vzz is the tensor's principal value of largest size. A coupling is the size of eQVzz/h, for the isotope's tabulated quadrupole moment Q (Stone, IAEA, INDC(NDS)-0833, 2021). A site's number counts its element's sites in the structure's order.", "The remaining notes are on the crystal's structure and ground state.", "A crystal with this formula and space group has been made, but this one began from another, predicted structure, and needn't have the same arrangement of atoms."], "caution": "Some of these results are doubtful; see the notes after them.", "structure": {"cell": {"a": 4.176, "c": 8.083}, "sites": [["Sr", "1a", 0, 0, 0], ["Nb", "2e", 0, 0.5, 0.5], ["Nb", "2h", 0.5, 0.5, 0.2513], ["O", "1b", 0, 0, 0.5], ["O", "1c", 0.5, 0.5, 0], ["O", "4i", 0, 0.5, 0.2368]], "relaxed_in": "r²SCAN", "starting_structure": "a calculated one from the Alexandria database"}, "values": {"sites": {"Sr": {"Vzz_1e21_V_per_m2": 0.1, "asymmetry": 0.0, "isotope": "87Sr", "quadrupole_coupling_size_MHz": 0.737, "highest_NQR_line_MHz": 0.123}, "Nb1": {"Vzz_1e21_V_per_m2": -15.8, "asymmetry": 0.2, "Vzz_axis": "at right angles to c", "isotope": "93Nb", "quadrupole_coupling_size_MHz": 122, "highest_NQR_line_MHz": 20.3}, "Nb2": {"Vzz_1e21_V_per_m2": -12.2, "asymmetry": 0.0, "Vzz_axis": "along c (towards a neighbouring O)", "isotope": "93Nb", "quadrupole_coupling_size_MHz": 94.0, "highest_NQR_line_MHz": 15.7}, "O1": {"Vzz_1e21_V_per_m2": -1.42, "asymmetry": 0.0, "isotope": "17O", "quadrupole_coupling_size_MHz": 0.876, "highest_NQR_line_MHz": 0.263}, "O2": {"Vzz_1e21_V_per_m2": 3.0, "asymmetry": 0.0, "isotope": "17O", "quadrupole_coupling_size_MHz": 1.86, "highest_NQR_line_MHz": 0.557}, "O3": {"Vzz_1e21_V_per_m2": 0.77, "asymmetry": 0.65, "isotope": "17O", "quadrupole_coupling_size_MHz": 0.476, "highest_NQR_line_MHz": 0.133}}}, "ground_state": {"method": "r²SCAN", "program": "dft", "energy_above_hull_meV_per_atom": 5, "magnetic_order": "none"}, "notes_on_the_results": {"notes": ["By Löwdin's projections, Nb1's d orbitals hold 3.91 electrons, and dxy + dx²−y² − (dxz + dyz)/2 − dz² is −0.97, with z along the axis of Vzz; Nb2's d orbitals hold 3.57 electrons, and dxy + dx²−y² − (dxz + dyz)/2 − dz² is −0.52, with z along the axis of Vzz. These counts move charge from anions to cations, so they compare only between sites with like neighbours, and to about 0.03 electron. A positive imbalance makes Vzz more positive, but uneven p orbitals, which aren't counted, often outweigh it.", "At Sr, O1, O2 and O3, a coarser mesh of k-points may change the gradient by up to a quarter, or by 0.04 × 10²¹ V/m² where it is small."]}, "run_times": {"this_property": ["r²SCAN single point with electric field gradients (11 atoms, 1,280 k-points): 6 s on 16 vCPUs (AMD EPYC).", "r²SCAN single point with electric field gradients (11 atoms, 600 k-points): 16 s on 4 vCPUs (AMD EPYC).", "r²SCAN single point (11 atoms, 600 k-points): 18 s on 4 vCPUs (AMD EPYC).", "Together these used 3.9 vCPU-minutes."]}}